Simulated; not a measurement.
{"formula": "Ba2B5O9(OH)", "space_group": "P2_1/c", "property": "orbital make-up of the electronic states", "method": {"name": "r²SCAN, with Löwdin's projections of the states", "program": "our DFT code", "known_error": "In our tests on 61 crystals, our DFT code and VASP agreed within 0.05 eV on a centre and 1 point on a share nine times in ten, but another choice of orbitals often changes a share by 10 to 60% of itself, and typically moves a centre by 0.1 eV, or by 0.3 for an early metal's d and 0.7 for a metal's p."}, "notes": ["Our DFT code projects the states on free atoms' orbitals, made orthogonal by Löwdin's method, and our own script averages over energy, so counts and shares are approximate.", "A shell's centre is the mean energy of the middle 80% of its filled states, over all its element's atoms, and its marks are the means around their 10% and 90% points. Its count includes its share of the bonds, so a formally empty shell has one too.", "What a shell has below the lowest energy that is counted, as in the 2s bands of N, O and F, is left out, so its count can be short.", "Energies are from the valence-band top, and states are counted down to −12 eV, or −17 for Ba 5p. A shell may have gaps between its marks, so its centre is a mean and needn't be a level. Weight in a distant band can pull a mark far out, and the centre too.", "The shares of the highest filled and the lowest empty state are means over any states that are degenerate with them. Those within 0.3 eV can differ, since a flatter band nearby can outweigh that state.", "The empty d shell of Ba is projected on for the shares, and not for the counts.", "The d shell of Ba is wide enough to take in part of the neighbours' states, so its weight in the filled states can be too high.", "These states are calculated without spin–orbit coupling, which would split Ba 5p.", "The remaining notes are on the crystal's structure and ground state.", "The gap in r²SCAN is typically 20 to 30% too narrow, by our tests."], "caution": "Some of these results are doubtful; see the notes after them.", "structure": {"cell": {"a": 6.644, "b": 8.65, "c": 14.728, "beta": 93.51}, "sites": [["Ba", "4e", -0.0003, 0.1537, 0.3934], ["Ba", "4e", 0.4542, 0.5106, 0.7205], ["H", "4e", 0.0915, 0.0207, 0.0597], ["B", "4e", 0.0389, 0.172, 0.6909], ["B", "4e", 0.0623, 0.5458, 0.3244], ["B", "4e", 0.2916, 0.7353, 0.8895], ["B", "4e", 0.332, 0.1862, 0.5771], ["B", "4e", 0.4463, 0.6926, 0.0504], ["O", "4e", 0.0622, 0.1685, 0.2197], ["O", "4e", 0.0723, 0.541, 0.6129], ["O", "4e", 0.1324, 0.0659, 0.7573], ["O", "4e", 0.1426, 0.1516, 0.5994], ["O", "4e", 0.1712, 0.6302, 0.8317], ["O", "4e", 0.2384, 0.6051, 0.376], ["O", "4e", 0.2858, 0.6905, 0.9865], ["O", "4e", 0.3598, 0.194, 0.4844], ["O", "4e", 0.4253, 0.6903, 0.1396], ["O", "4e", 0.4898, 0.2153, 0.638]], "relaxed_in": "r²SCAN", "starting_structure": "a measured one from the Crystallography Open Database"}, "values": {"filled_shells": {"Ba 5p": {"electrons_per_atom": 5.9, "centre_eV": -10.06, "lower_mark_eV": -10.2, "upper_mark_eV": -8.5}, "H 1s": {"electrons_per_atom": 0.3, "centre_eV": -6.2, "lower_mark_eV": -7.9, "upper_mark_eV": -3.3}, "B 2p": {"electrons_per_atom": 1.1, "centre_eV": -5.11, "lower_mark_eV": -7.6, "upper_mark_eV": -2.2}, "O 2p": {"electrons_per_atom": 5.0, "centre_eV": -2.84, "lower_mark_eV": -7.2, "upper_mark_eV": -0.4}}, "shares_within_0.3_eV_of_the_valence_band_top_percent": {"O 2p": 95, "Ba 5d": 2, "B 2p": 1, "the rest": 2}, "shares_within_0.3_eV_of_the_conduction_band_bottom_percent": {"Ba 5d": 23, "H 1s": 7, "O 2p": 7, "B 2p": 4, "the rest": 59}, "shares_of_the_highest_filled_state_percent": {"O 2p": 97, "Ba 5d": 1, "the rest": 2}, "shares_of_the_lowest_empty_state_percent": {"Ba 5d": 19, "H 1s": 7, "O 2p": 5, "B 2p": 3, "the rest": 66}}, "ground_state": {"method": "r²SCAN", "program": "our DFT code", "energy_above_hull_meV_per_atom": 0, "magnetic_order": "none"}, "notes_on_the_results": {"notes": ["The highest energy at which Ba 5p holds most of the states is −9.86 eV, and the next band begins 1.05 eV above that.", "The rest of the states lies in shells that aren't named, such as most elements' outer s, or in no orbital, as between the atoms. At the conduction-band bottom it is so large that the named shells are a poor description. Most metals' empty p shells aren't projected on, so their neighbours' counts and shares take in part of that weight."]}, "run_times": {"this_property": ["Our DFT code, r²SCAN single point with density of states, 2 runs (72 atoms, 36 k-points, 252-point k-mesh for the density of states): 3.4 to 3.8 min each on 16 vCPUs (AMD EPYC).", "Of these, the runs added for the analysis of the shells (methods run: r²SCAN) used 60 vCPU-minutes.", "Of these, the runs added for the analysis of the band edges (methods run: r²SCAN) used 54 vCPU-minutes.", "A calculation may also rest on runs that weren't added for it."]}}